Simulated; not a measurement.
{"formula": "MgHf6Zr", "space_group": "Amm2", "property": "optical response and colour of a metal", "method": {"name": "r²SCAN", "program": "dft", "known_error": "In our tests on 21 metals, its reflectance near 633 nm missed the measured one by 4 percentage points in the median, but by 19 to 28 in copper, TiN and AuAl₂, and in an earlier test by 38 in VN."}, "notes": ["The spectrum is that of independent particles, without local fields or spin–orbit coupling. The free electrons' damping isn't calculated, but taken as 0.1 eV. The transitions between bands are smeared by 0.1 eV, and their lifetimes, which would smooth peaks and dips, are left out.", "A reflectance is a flat surface's at normal incidence, and the colour is that of its mirror reflection in daylight. They and ε are means over polarisations. The film is free-standing and has that mean ε, and the sunlight is AM1.5G. The sphere is far smaller than the wavelength, and a value for a range is a mean over photon energy.", "The lowest plasmon is taken as the first energy at which ε₁ rises through zero with an ε₂ under 2, or under 5 if that zero is sharp. The strongest peak of energy loss can lie far higher. Over 8 eV ε₁ often grazes zero, so the plasmon can be many eV wide, and another zero could have counted. Its energy hasn't been tested against measurement."], "structure": {"cell": {"a": 5.053, "b": 6.386, "c": 11.068}, "sites": [["Mg", "2a", 0, 0, 0], ["Hf", "2a", 0, 0, 0.4968], ["Hf", "2b", 0.5, 0, 0.3325], ["Hf", "4d", 0, 0.2444, 0.2503], ["Hf", "4e", 0.5, 0.2506, 0.5827], ["Zr", "2b", 0.5, 0, 0.8327]], "relaxed_in": "r²SCAN", "starting_structure": "a calculated one from the Alexandria database"}, "values": {"unscreened_plasma_energy_of_free_electrons_eV": 2.3, "least_unscreened_plasma_energy_over_polarisations_eV": 2.05, "polarisation_of_plasmon_and_onset": "along c", "lowest_plasmon_eV": 15.75, "interband_onset_eV": null, "reflectance_percent": {"450 nm": 54, "550 nm": 52, "633 nm": 54, "650 nm": 54}, "permittivity_at_633_nm": {"ε1": 0.18, "ε2": 21}, "interband_ε2": {"0.5 eV": 86, "0.75 eV": 58, "1 eV": 45, "1.25 eV": 35, "1.5 eV": 26, "2 eV": 20, "3 eV": 18, "5 eV": 5.4}, "colour_CIELAB": {"L*": 78, "a*": 0, "b*": -1, "C*": 1}, "sunlight_absorbed_by_an_opaque_piece_percent": 41, "daylight_through_a_10_nm_film_percent": 22, "width_of_hyperbolic_range_eV": 0.0, "absorption_of_a_small_sphere_in_water_um2_per_um3": {"400 to 700 nm": 13, "700 to 1350 nm": 4.9}, "mean_interband_ε2_from_800_to_2500_nm": 47}, "ground_state": {"method": "r²SCAN", "program": "dft", "energy_above_hull_meV_per_atom": 56, "magnetic_order": "none"}, "notes_on_the_results": {"notes": ["The free electrons' plasma energy is 2.30 eV (2.1 along a, 2.4 along b and 2.5 along c). The plasmon is given for light polarised along c, where the crystal conducts best. That polarisation's ε₁ first rises through zero at 0.22 eV, but with an ε₂ of 133 that is too damped to count as a plasmon. The lowest zero that is sharp, or has little loss, is the plasmon at 15.75 eV.", "For light polarised along c, the ε₂ of the transitions between bands is already over 1 at 0.3 eV, the lowest energy that is looked at, so no onset is given. A clear window, in which it stays under 1 just above the plasmon, is looked for only where the plasmon lies under 5 eV.", "At 633 nm, by axis, ε is −2.9 + 25i along a, 1.6 + 19i along b and 1.8 + 18i along c. Depending on the polarisation, it reflects 59% along a, 51% along b and 50% along c, a contrast of 9 points.", "The absorption of a small sphere of it in water has no strong, clear peak between 0.5 and 5 eV, but rises to 99 μm² per μm³ by 5 eV. The sphere's plasmon needs ε₁ near −3.5 and a small ε₂.", "From 1.54 eV to 2.67 eV, ε₁ is negative for one polarisation and positive for another, and that is the widest of several such stretches. But to count as hyperbolic it has to be larger in size than ε₂ in both, and no such range is 0.05 eV wide. Within that stretch it comes nearest at 2.28 eV, where ε is −3.9 + 21i along a, 3.9 + 20i along b and 5.3 + 19i along c."]}, "run_times": {"this_property": ["r²SCAN single point with independent-particle optics (8 atoms, 320 k-points, 160-point k-mesh for the optics, 178 bands, k·p interpolation between the k-points): 2.7 min on 4 vCPUs (Intel Xeon)."]}}